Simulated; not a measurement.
{"step": "Al(dmap)* → Al* + dmap*", "abbreviations": {"dmap": "1-dimethylamino-2-propoxide, C5H12NO"}, "face": "Ni(111)", "about": "Part of a network of reactions for the thermal atomic layer deposition of Ni on itself. The slab was cut from the crystal at rev-vdW-DF2's lattice (a = 3.497 Å), and is 6.1 Å thick, with its lowest 50% of atoms held. It's a magnet in rev-vdW-DF2, with up to 0.7 μB on an atom, and the learned potentials that proposed its structures take no spin. In rev-vdW-DF2's tests of this slab with Cl, CO and an adatom, a finer k-mesh than the energies' moved an energy of adsorption by up to 0.01 eV (0.8%), a wider cell (where the site was the same) by 0.007 eV (0.4%), and more held layers by 0.01 eV (0.6%), where the percentages are of those energies' mean size. r²SCAN+rVV10 makes the clean slab a stronger magnet than rev-vdW-DF2 does (0.81 μB an atom against 0.65), and can stand apart on it: counted from CH₄ and H₂, it puts a C atom 0.48 eV higher, against at most 0.13 on the pure metals without spin.", "method": "Plane-wave PAW DFT in our DFT code. rev-vdW-DF2 made the structures and vibrations, from starts that learned potentials proposed, and r²SCAN+rVV10, optB88-vdW and RPBE are single points on those structures. optB88-vdW is close kin to rev-vdW-DF2, so their agreement shows little, and RPBE has no dispersion, so it binds large fragments too weakly. A star marks what is adsorbed. Each fragment is alone in its cell on a clean face, where a film that grows is crowded and rough. Energies are electronic, with no zero-point energy unless they say so. The slab is Ni64, with its lowest 32 atoms held, in a cell of 0.85 nm² by 25 Å, with a dipole correction. Its k-mesh is 2×2 shifted for structures and 3×3 shifted for energies, which are extrapolated from a Gaussian smearing of 0.2 eV. Each energy had a search for lower electronic states. rev-vdW-DF2's also tested for a magnet, and the other methods have spin only where it found one. Wavenumbers are with the slab held still, so by the reduced mass the stretch of a bond to one of its atoms is too low, by up to about half where that atom is much the lighter. Reactants and products are each at their lowest found, and apart, from runs that aren't among those timed here. Atoms count as bonded within 1.22 times the sum of their covalent radii plus 0.1 Å, and hollows of different stacking aren't told apart.", "search": "The learned potential PET-MAD began 32 scans, and refined the lowest. Another learned potential climbed from 32 copies of the lowest tops. DFT tried 2 of the lowest paths, and a lower one may exist. Moves between sites and conformers are taken to be faster than the step. One calculator jumped between all these structures, which is the likely cause of any warning on its trajectory's energy.", "known_errors": ["Against 15 barriers of small molecules on Ru, Rh, Ir and NiAl, derived from measurements (three are those of functionals that match molecular beams, one of them RPBE), the mean absolute error was 0.41 eV (46% of the mean size) in rev-vdW-DF2, 0.50 (55%) in r²SCAN+rVV10, 0.35 (39%) in optB88-vdW and 0.16 (18%) in RPBE. On average rev-vdW-DF2 put the 7 from the gas 0.56 eV (77%) too low, the 5 splittings on the surface 0.29 eV (31%) too low and the 3 recombinations 0.28 eV (22%) too high. In rev-vdW-DF2, 29 differences between them of over 0.2 eV (0.87 on average) were 58% off, and 86% had the right sign. So rev-vdW-DF2 missed our pass mark (0.2 eV and 25%, with differences under 50% off and 85% right in sign). RPBE met it. Trends between faces are barely tested. No measured case had a halogen, a precursor or a large ligand, or was on Mo or a silicide.", "In all 26 whole reactions that were checked against tabulated enthalpies (of metal halides, carbonyls and RuO₄), all four methods put the way from the gaseous precursor to the film too far uphill, by a mean 1.6 to 1.9 eV a molecule (47% to 57% of the mean size). Their spread doesn't show this error, and how it's shared among the steps is unknown.", "A random 162 steps were searched again on PET-MAD alone, about three times as hard and from another seed. In rev-vdW-DF2 its top was over 0.1 eV lower (about 14% of a typical barrier) in 24, and that much higher in 11. Only 10 of the lower ones were converged saddles that lead to the products, and those were at most 0.5 eV lower.", "As a test of the program alone, VASP made r²SCAN+rVV10 single points on the same structures for 1099 steps of smaller fragments without spin. Its barriers differed from our DFT code's by a mean 0.004 eV (0.6% of their mean size), and by at most 0.03."], "outcome": "The top is a saddle that was converged on DFT's forces, with a negative curvature along its mode. DFT relaxations from its two sides gave the structures before and after it. Those could stop at 0.05 eV/Å, so either may be a shelf and no true minimum. It's the highest point of a path of several stages, not all of which DFT followed.", "top_above_the_reactants_eV": {"rev-vdW-DF2": 1.77, "r²SCAN+rVV10": 1.53, "optB88-vdW": 1.76, "RPBE": 2.72, "range": "1.19 eV, 61% of their mean size (0.24 eV without RPBE)"}, "reaction_energy_eV": {"rev-vdW-DF2": 1.18, "r²SCAN+rVV10": 0.86, "optB88-vdW": 1.18, "RPBE": 2.11, "range": "1.25 eV, 94% of their mean size (0.32 eV without RPBE)", "signs": "agree"}, "rates": {"about": "By transition-state theory, at kT/h over the highest in free energy of the top and the two sides, with no tunnelling, diffusion or count of equivalent paths. Where two fragments meet, a constant is per site, and is to be multiplied by both coverages. The adsorbate's atoms vibrate harmonically on a rigid slab, with imaginary modes and those under 50 cm⁻¹ raised to that, which understates the entropy of what is loosely bound.", "°C": [200, 300, 400], "forward": {"rev-vdW-DF2_zero_point_change_to_the_top_eV": -0.06, "rev-vdW-DF2_prefactor_over_the_top_at_300_°C_per_s": "6.4e+11", "log10_rate_constant_per_s": {"rev-vdW-DF2": [-6.5, -3.3, -1.0], "r²SCAN+rVV10": [-3.9, -1.1, 0.8], "optB88-vdW": [-6.3, -3.2, -0.9], "RPBE": [-16.6, -11.6, -8.1], "range": [12.7, 10.5, 8.9], "range_without_RPBE": [2.6, 2.2, 1.8]}}, "backward": {"rev-vdW-DF2_zero_point_change_to_the_top_eV": -0.04, "rev-vdW-DF2_prefactor_over_the_top_at_300_°C_per_s": "5.9e+12", "log10_rate_constant_per_s": {"rev-vdW-DF2": [6.8, 7.9, 8.6], "r²SCAN+rVV10": [6.0, 7.2, 8.1], "optB88-vdW": [7.0, 8.0, 8.7], "RPBE": [6.6, 7.7, 8.5], "range": [1.0, 0.8, 0.6], "range_without_RPBE": [1.0, 0.8, 0.6]}}}, "in_rev-vdW-DF2": {"apart": {"Al(dmap)*": "Al to 3 Ni", "Al*": "Al to 3 Ni", "dmap*": "O to 3 Ni; N to 1 Ni"}, "along_the_path": {"before": {"eV_against_the_top_on_the_structures_mesh": -1.18, "parting_Al1–O8_Å": 1.71, "bonded": "Al to 3 Ni; N to 1 Ni"}, "top": {"eV_against_the_top_on_the_structures_mesh": 0.0, "parting_Al1–O8_Å": 2.46, "bonded": "Al to 3 Ni; O to 2 Ni; N to 1 Ni"}, "after": {"eV_against_the_top_on_the_structures_mesh": -0.26, "parting_Al1–O8_Å": 3.64, "bonded": "Al to 3 Ni; O to 3 Ni; N to 1 Ni"}}, "at_the_top": {"bonds_to_the_slab_Å": {"Al1–Ni(s)": [2.32, 2.38, 2.47], "O8–Ni(s)": [2.03, 2.08], "N12–Ni(s)": [2.16]}, "own_bonds_Å": {"C2–C6": 1.52, "C6–O8": 1.44, "C6–C9": 1.52, "C9–N12": 1.49, "N12–C13": 1.48, "N12–C17": 1.48}, "bader_charge_e": 0.37, "bader_charges_e": {"Al1": 0.96, "C2": 0.01, "C6": 0.48, "O8": -1.11, "C9": 0.29, "N12": -0.92, "C13": 0.28, "C17": 0.28}, "work_function_eV": {"clean": 5.33, "with_it": 3.7}, "d_band_centre_of_the_bonded_atoms_when_clean_eV": -1.46, "moment_of_the_cell_μB": {"clean": 41.45, "with_it": 40.7}, "largest_move_of_a_slab_atom_Å": 0.25, "wavenumbers_cm-1": "119i 67 74 81 136 152 160 194 195 214 229 246 265 300 324 344 371 449 473 498 538 804 820 897 912 985 999 1022 1063 1075 1113 1147 1162 1215 1262 1287 1315 1347 1358 1376 1394 1410 1416 1418 1424 1432 1434 1444 2850 2866 2867 2876 2915 2918 2957 2975 2987 2993 3003 3018", "structure_Å": "Al1 0.00 0.00 1.87; C2 2.83 1.67 3.41; H3 3.36 2.37 2.73; H4 1.77 1.96 3.43; H5 3.24 1.79 4.43; C6 3.00 0.24 2.92; H7 2.42 -0.43 3.59; O8 2.44 0.10 1.60; C9 4.47 -0.15 2.99; H10 5.08 0.61 2.48; H11 4.75 -0.16 4.06; N12 4.82 -1.47 2.40; C13 6.20 -1.77 2.85; H14 6.53 -2.74 2.42; H15 6.89 -0.99 2.50; H16 6.24 -1.83 3.95; C17 3.94 -2.53 2.93; H18 4.29 -3.50 2.56; H19 2.91 -2.39 2.59; H20 3.97 -2.53 4.04; Ni(s) 1.01 0.93 -0.08; Ni(s) -0.21 -1.33 -0.02; Ni(s) -1.43 0.85 0.05; Ni(s) 2.28 -1.33 0.09; Ni(s) 3.51 0.87 0.06; Ni(s) 4.79 -1.34 0.24"}}, "run_times": ["a search for a fragment's poses with the learned potential PET-MAD (84 atoms): 704 s on 16 vCPUs (Intel Xeon).", "a search for a step's saddles with the learned potential PET-MAD (84 atoms): 2,219 s on 16 vCPUs (AMD EPYC).", "rev-vdW-DF2 search for a saddle and its ends in our DFT code, with the learned potential PET-MAD choosing the steps (84 atoms): 3,567 s on 16 vCPUs (Intel Xeon).", "rev-vdW-DF2 relaxation of a slab in our DFT code (64 atoms): 78 s on 16 vCPUs (AMD EPYC).", "rev-vdW-DF2 single point on a slab in our DFT code, with a search for lower electronic states, 3 runs (64 to 84 atoms): 123 to 237 s each on 16 vCPUs (AMD EPYC).", "r²SCAN+rVV10 single point on a slab in our DFT code, with a search for lower electronic states, 2 runs (64 to 84 atoms): 680 to 859 s each on 16 vCPUs (AMD EPYC).", "optB88-vdW single point on a slab in our DFT code, with a search for lower electronic states, 2 runs (64 to 84 atoms): 198 to 463 s each on 16 vCPUs (AMD EPYC, Intel Xeon).", "RPBE single point on a slab in our DFT code, with a search for lower electronic states, 2 runs (64 to 84 atoms): 155 to 187 s each on 16 vCPUs (AMD EPYC, Intel Xeon).", "searches for saddles and their ends with a learned potential, and not DFT (84 atoms): 27 s on one shared H100.", "rev-vdW-DF2 force constants of an adsorbate by finite differences in our DFT code, 4 runs (84 atoms): 1,122 to 1,956 s each on 16 vCPUs (Intel Xeon)."]}